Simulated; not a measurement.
{"formula": "K3FeO4", "space_group": "Pnma", "property": "surface energy and band edges", "of": {"face": "(2 3 0)", "termination": "0.5 O (out of KO2), with half a plane of K at 1.35 Å, half a plane of FeO2 at 1.65 Å, K0.5O0.5 (out of KO2) at 1.85 Å, half a plane of K at 2.03 Å, half a plane of K at 2.20 Å, K0.5O1.5 (out of KO2) at 2.37 Å, half a plane of FeO2 at 2.58 Å, half a plane of K at 2.88 Å, K at 3.72 Å, FeO2 at 4.02 Å, KO1.5 (out of KO2) at 4.22 Å and K at 4.40 Å beneath it as cut"}, "method": {"name": "r²SCAN+U (U = 2.5 eV on Fe) on a slab", "program": "dft"}, "notes": ["The cut isn't flat, but goes round some atoms.", "The cut breaks 29.9 K–O (2.69 to 3.39 Å) bonds per nm², for the two new faces together.", "In the slab, the orbitals that have a U started from the crystal's own filling. The free atoms were slightly shaken. The outer ions' other fillings weren't searched, and one may lie lower.", "The slab is bare and stoichiometric. A learned potential (PET-OMat) chose its cut and starting positions, from which r²SCAN+U relaxed it, with its middle held.", "The remaining notes are on the crystal's structure and ground state.", "In our tests on oxides, the gap in r²SCAN with a U missed measured ones by 0.5 eV on average, and was about as often too wide as too narrow.", "r²SCAN+U can choose the wrong magnetic order, or give one to a crystal that really has none."], "caution": "Some of these results are doubtful; see the notes after them.", "values": {"surface_energy_J_per_m2": null, "ionisation_energy_eV": null, "electron_affinity_eV": null}, "structure": {"cell": {"a": 7.643, "b": 9.036, "c": 7.786}, "sites": [["K", "4c", 0.1703, 0.25, 0.0571], ["K", "8d", 0.0355, 0.5354, 0.2807], ["Fe", "4c", 0.2269, 0.25, 0.5079], ["O", "4c", 0.0216, 0.25, 0.4233], ["O", "4c", 0.214, 0.25, 0.7255], ["O", "8d", 0.185, 0.5786, 0.9581]], "relaxed_in": "r²SCAN+U (U = 2.5 eV on Fe)", "starting_structure": "a measured one from the Crystallography Open Database", "slab": {"atoms": 160, "thickness_A": 11.8, "surface_cell": {"a": 7.79, "b": 29.19, "gamma": 90.0}}}, "ground_state": {"method": "r²SCAN+U", "program": "dft", "energy_above_hull_meV_per_atom": 3, "magnetic_order": "ferromagnetic", "kind_of_order_is_decided_in_this_method": false}, "notes_on_the_results": {"notes": ["More than 3.5 Å below the face, neighbouring atoms move 0.6 Å against each other as the slab relaxes, so it may no longer be a piece of this crystal. So its figures are unreliable, and none is given as a value.", "The remaining notes are on the crystal's structure and ground state.", "The magnetic order is undecided, since the lowest states are too close to rank with confidence.", "The gap depends on the order: in r²SCAN+U and on the same k-points, another state, with opposed spins and no net moment, has a gap that is 0.13 eV wider."], "on_the_method": {"known_error": "None applies, since it gives no value."}}, "run_times": {"this_property": ["The learned potential PET-OMat, first guess at the structure, which DFT may not use (32 atoms): 21 s on 4 vCPUs (AMD EPYC).", "The learned potential PET-OMat, screening and relaxations of candidate slabs, 7 runs: from 12 s (at most 96 atoms) to 13 min (at most 96 atoms, 10 faces) on 16 vCPUs, summing to 40 min.", "r²SCAN+U relaxation in a fixed cell, 7 runs (spin-polarised): from 3.9 min (32 atoms, 56 k-points, 6 steps) to 11 min (64 atoms, 9 k-points, cell with vacuum, 20 steps) on 16 vCPUs (Intel Xeon), summing to 52 min.", "r²SCAN+U relaxation in a fixed cell, 3 runs (160 atoms, spin-polarised, cell with vacuum): from 20 min (3 k-points, 15 steps) to 52 min (3 k-points, 11 steps) on 32 vCPUs (Intel Xeon), summing to 1.8 h.", "r²SCAN+U single point, 11 runs (spin-polarised): from 30 s (32 atoms, 60 k-points) to 7.9 min (160 atoms, 4 k-points, cell with vacuum) on 16 vCPUs, summing to 30 min.", "r²SCAN+U single point (160 atoms, 14 k-points, spin-polarised, cell with vacuum): 20 min on 32 vCPUs (Intel Xeon).", "r²SCAN+U single point with band energies, 4 runs (spin-polarised): from 13 s (32 atoms, 3×3×3 k-mesh, bands at 1 k-point) to 18 min (96 atoms, 16 k-points, bands at 17 k-points, cell with vacuum) on 16 vCPUs (Intel Xeon), summing to 34 min.", "HSE06 single point (32 atoms, 3×3×3 k-mesh, spin-polarised): 68 s on 16 vCPUs (Intel Xeon 6975P-C).", "HSE06 single point, unfinished (64 atoms, 6 k-points, spin-polarised, cell with vacuum): 5.0 h on 32 vCPUs (Intel Xeon).", "HSE06 single point (64 atoms, 6 k-points, spin-polarised, cell with vacuum): 1.9 h on 32 vCPUs (Intel Xeon).", "Together these used 330 vCPU-hours.", "These runs were for 4 cuts of its faces together."]}}